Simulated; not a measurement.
{"formula": "Dy(H2PO2)3", "space_group": "C2/m", "property": "band gap under pressure", "method": {"name": "r²SCAN+rVV10, from cells of slightly less and more volume with the shape and atoms relaxed, at 0 K", "program": "our DFT code", "known_error": "In our tests of r²SCAN on nine mostly stiff crystals without moments, the gap's dE/d ln V was on average 1.0 eV from the measured one and its dE/dP 7 meV per GPa, though a soft crystal's error per GPa can be many times that; none of those tests used our PAW files with 4f in the core."}, "notes": ["Its molecules, chains or layers are only weakly bound to one another, so the modulus, and any slope per GPa, is rough.", "With 4f held in the core, the band edges are those of the other electrons, and the real crystal may have a 4f level between them.", "The remaining notes are on the crystal's structure and ground state.", "Dy is calculated as trivalent, with its 4f electrons held in the core, so their moment and levels are left out. Its PAW file is pslibrary's, regenerated with an added f projector that was set by agreement with VASP.", "The gap in r²SCAN+rVV10 is usually too narrow, but the 4f levels that are left out, above all Pr's and Tb's, can really lie inside a wide gap, and make the real one narrower still."], "caution": "Some of these results are doubtful; see the notes after them.", "values": {"gap_slope_with_pressure_meV_per_GPa": null, "gap_slope_with_log_volume_eV": null, "least_direct_gap_slope_with_log_volume_eV": 3.06, "hydrostatic_bulk_modulus_GPa": 15.5}, "structure": {"cell": {"a": 13.755, "b": 5.733, "c": 11.86, "beta": 121.88}, "sites": [["Dy", "2a", 0, 0, 0], ["Dy", "2c", 0, 0, 0.5], ["H", "4i", 0.2029, 0, 0.3887], ["H", "4i", 0.2829, 0, 0.2664], ["H", "4i", 0.3238, 0, 0.6464], ["H", "4i", 0.5152, 0, 0.7668], ["H", "8j", 0.2384, 0.1941, 0.8739], ["P", "4i", 0.1694, 0, 0.8566], ["P", "4i", 0.3093, 0, 0.3985], ["P", "4i", 0.4178, 0, 0.7779], ["O", "4i", 0.0657, 0, 0.7168], ["O", "4i", 0.1459, 0, 0.9679], ["O", "8j", 0.0847, 0.2762, 0.1562], ["O", "8j", 0.1287, 0.2755, 0.5353]], "relaxed_in": "r²SCAN+rVV10", "starting_structure": "a calculated one from the Materials Project"}, "ground_state": {"method": "r²SCAN+rVV10", "program": "our DFT code", "energy_above_hull_meV_per_atom": 75, "band_gap_eV": 5.6, "magnetic_order_without_4f_moments": "none"}, "notes_on_the_results": {"notes": ["With 2% less and more volume (steps of 0.02 in ln V), and the shape and atoms relaxed, the pressure changes by +0.33 and −0.29 GPa, which is a bulk modulus of 15.5 GPa. Each 1% of volume changes a by 0.67%, b by 0.05% and c by 0.39%, and the angles too.", "The r²SCAN+rVV10 gap changes by −35 meV when squeezed and by +19 meV when stretched. Those make no single slope, as the bottom of the conduction bands moves to another k-point when squeezed. The squeezed side alone gives a dE/d ln V of 1.76 eV and the stretched side 0.93, and neither counts as a result.", "The least direct gap changes by −59 meV when squeezed and by +63 meV when stretched, so its dE/d ln V is 3.06 eV and its dE/dP is −197.4 meV per GPa.", "A small strain leads to a lower energy, so the structure may be unstable, and these results are for it with its symmetry kept."]}, "run_times": {"this_property": ["Our DFT code, r²SCAN+rVV10 relaxation in a fixed cell, 7 runs (32 atoms, 120 k-points): from 15 s (1 step) to 45 s (7 steps) on 16 vCPUs, summing to 3.8 min.", "Our DFT code, r²SCAN+rVV10 single point with band energies, 3 runs (32 atoms, bands at 48 k-points): from 13 s (30 k-points) to 13 s (24 k-points) on 16 vCPUs, summing to 39 s.", "Together these used 71 vCPU-minutes."]}}